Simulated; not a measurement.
{"formula": "Hf6N5", "space_group": "C2/m", "property": "orbital make-up of the electronic states", "method": {"name": "r²SCAN, with Löwdin's projections of the states", "program": "our DFT code", "known_error": "In our tests on 61 crystals, our DFT code and VASP agreed within 0.05 eV on a centre and 1 point on a share nine times in ten, but another choice of orbitals often changes a share by 10 to 60% of itself, and typically moves a centre by 0.1 eV, or by 0.3 for an early metal's d and 0.7 for a metal's p."}, "notes": ["Our DFT code projects the states on free atoms' orbitals, made orthogonal by Löwdin's method, and our own script averages over energy, so counts and shares are approximate.", "A shell's centre is the mean energy of the middle 80% of its filled states, over all its element's atoms, and its marks are the means around their 10% and 90% points. Its count includes its share of the bonds, so a formally empty shell has one too.", "What a shell has below the lowest energy that is counted, as in the 2s bands of N, O and F, is left out, so its count can be short.", "Energies are from the Fermi level, and states are counted down to −12 eV. A shell may have gaps between its marks, so its centre is a mean and needn't be a level. Weight in a distant band can pull a mark far out, and the centre too.", "Densities of states are of both spins, and are converged to about 5%, except beside narrow peaks and in dips. Those at the Fermi level are averaged over about 0.1 eV, so beside a steep edge they take in its tail.", "The rest of the states lies in shells that aren't named, such as most elements' outer s, or in no orbital, as between the atoms. Most metals' empty p shells aren't projected on, so their neighbours' counts and shares take in part of that weight.", "These states are calculated without spin–orbit coupling, which would split Hf 5d."], "values": {"filled_shells": {"Hf 5d": {"electrons_per_atom": 2.6, "centre_eV": -3.98, "lower_mark_eV": -7.3, "upper_mark_eV": -0.6}, "N 2p": {"electrons_per_atom": 4.1, "centre_eV": -5.88, "lower_mark_eV": -7.5, "upper_mark_eV": -4.2}}, "states_at_the_fermi_level_per_eV_per_atom": 0.33, "mean_states_per_eV_per_atom_in_ranges_from_the_fermi_level": {"−1.5 to 0 eV": 0.27, "−0.3 to 0 eV": 0.3, "0 to 0.3 eV": 0.38, "0 to 1.5 eV": 0.38}, "shares_at_the_fermi_level_percent": {"Hf 5d": 80, "N 2p": 14, "the rest": 6}, "states_at_the_fermi_level_per_eV_per_atom_of_its_element": {"Hf 5d": 0.49, "N 2p": 0.11}}, "structure": {"cell": {"a": 5.546, "b": 9.589, "c": 5.539, "beta": 109.67}, "sites": [["Hf", "4i", 0.2456, 0, 0.7535], ["Hf", "8j", 0.2481, 0.1703, 0.2484], ["N", "2a", 0, 0, 0], ["N", "4g", 0, 0.332, 0], ["N", "4h", 0, 0.1642, 0.5]], "relaxed_in": "r²SCAN", "starting_structure": "a calculated one, made by putting other elements into a structure from the Materials Project or the Crystallography Open Database and relaxing it with the learned potential PET-OMat"}, "ground_state": {"method": "r²SCAN", "program": "our DFT code", "energy_above_hull_meV_per_atom": 39, "magnetic_order": "none"}, "notes_on_the_results": {"notes": ["Within 1.5 eV of the Fermi level the density of states, per eV and atom and averaged over about 0.1 eV, is highest (0.45) at +1.45 eV. Within 1.5 eV of the Fermi level it is lowest (0.22) at the lower end of that range."]}, "run_times": {"this_property": ["Our DFT code, r²SCAN single point with density of states (11 atoms, 448 k-points, 2,548-point k-mesh for the density of states): 43 s on 16 vCPUs (AMD EPYC)."]}}